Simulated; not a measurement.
{"material": "amorphous Sb₃₁Te₄₅Se₂₄", "family": "selector and phase-change alloys", "design": {"base": "Te", "second": "Se", "second_percent": 24, "third": "Sb", "third_percent": 31, "fourth": null, "fourth_percent": 0}, "nominal_atomic_percent": {"Sb": 31.0, "Se": 24.0, "Te": 45.0}, "method": "A learned potential (a NEP) cooled 6 melts of about 100 atoms (starting temperature 1200 K) at 0.7 to 2.1 K/ps, under 0.3 GPa, and another, PET-MAD, annealed them. r²SCAN+rVV10 then relaxed each glass's atoms and volume at 0 K. The melts were cooled under a load, which was chosen to bring six trial glasses near their measured densities. So fast a quench leaves more disorder than a real glass has, and the composition may really crystallise or unmix. The cells were relaxed in r²SCAN+rVV10 at one k-point, without spin, first by VASP and then more tightly by our DFT code, which moved a cell's atoms by up to 0.73 Å. The density, the neighbours, the spectrum and HSE06's levels are our DFT code's, of the cells as it left them. The moduli, the formation energy and any dielectric constant are VASP's, of the cells as VASP had left them. A cell counts as relaxed if no force is over 0.15 eV/Å. A learned potential proposes how the ions follow a strain or a field, and directions in which it slides are pinned. That can leave one cell's modulus a fifth too high. The moduli are Voigt's averages, an upper bound. Neighbours are counted within 0.4 Å of the sum of their covalent radii but not across four-membered rings, and their means are over the atoms. The mean bond length averages each kind of bond's median. The formation energy is from the elements' crystals and molecules, whose runs had their own cutoff and k-meshes, with no correction. The electrons' responses are plain r²SCAN's. The spectrum is our DFT code's, of independent electrons on a 2×2×2 mesh, with the empty bands raised by HSE06's shift. Tauc's line is fitted where α is 100,000 to 400,000 per cm. The index is at 1550 nm, from that spectrum alone. The index leaves out the defects' absorption, below the Tauc gap or under 0.25 eV in r²SCAN. From that cut up to the foot of the range of Tauc's fit, or to 0.2 eV above the cut if that is higher, ε₂ is capped by a curve of Tauc's form, (1 − cut/E)², which is scaled to meet the spectrum there, so that ε₂ falls to zero with no step. That shape is a choice. The index's standard error holds the cut and the cap still. A nearly gapless cell's index can be a fifth from the others'. In plain r²SCAN the mean gap of the cells is 0.57 eV at Γ, but 0.40 eV on the spectrum's mesh, so a gap at Γ can overstate a cell's band gap.", "check_against_measurements": {"summary": "Against measurements on chalcogenide films and glasses, this method's mean error, and its root-mean-square error in a change, were: density 3% low and 4% (32 cases, and 1 with no value); Young's modulus 14% low and 20% (32 cases); index 7% high and 11% (18 cases); dielectric constant κ 4% high and 24% (8 cases, and 2 with no value); Tauc gap 22% low and 29% (27 cases). Over amorphous materials of all sorts, they were 1% high and 2% for 50 bond lengths, and 1% high and 13% for 53 coordination numbers. Between like materials the Tauc gap did no better than predicting no change. There were too few cases to judge dielectric constant κ. No formation energy or thermal conductivity was compared. The check didn't have the cap on the spectrum, or our DFT code's relaxation, spectra and levels, so the errors with those are untested.", "properties": {"density": {"bar": "met", "least_change_taken_as_resolved": "10%"}, "Young's modulus": {"bar": "missed, with an error in a change of 20%, against a bar of 13% and 44% for predicting no change", "least_change_taken_as_resolved": "22%"}, "refractive index": {"bar": "missed, with an error in a change of 11%, against a bar of 3.5% and 22% for predicting no change", "least_change_taken_as_resolved": "13%"}, "mean bond length": {"bar": "missed, with an error in a change of 2.7% among films, against a bar of 2% and 22% for predicting no change", "least_change_taken_as_resolved": "4%"}, "mean coordination number": {"bar": "missed, with an error in a change of 13% (15% among films), against a bar of 10% and 69% for predicting no change", "least_change_taken_as_resolved": "17%"}}, "failed": {"Tauc gap, between like materials": "an error in a change of 29%, against a bar of 9% and 24% for predicting no change"}}, "density_g_per_cm3": {"mean": 5.586, "standard_error": 0.033, "cells": 6}, "youngs_modulus_gpa": null, "refractive_index": {"mean": 4.088, "standard_error": 0.049, "cells": 6}, "tauc_gap_ev": {"mean": 0.871, "standard_error": 0.025, "cells": 6}, "mean_coordination": {"mean": 2.453, "standard_error": 0.018, "cells": 6}, "mean_bond_length_angstrom": {"mean": 2.766, "standard_error": 0.004, "cells": 6}, "formation_energy_ev_per_atom": {"mean": -0.047, "standard_error": 0.003, "cells": 6}, "reuss_lower_bound_on_youngs_modulus_gpa": null, "neighbours": {"Sb": {"Se": {"number": 1.565, "median_distance_angstrom": 2.64}, "Te": {"number": 1.586, "median_distance_angstrom": 2.88}}, "Se": {"Sb": {"number": 2.021, "median_distance_angstrom": 2.64}, "Te": {"number": 0.111, "median_distance_angstrom": 2.639}}, "Te": {"Sb": {"number": 1.093, "median_distance_angstrom": 2.88}, "Se": {"number": 0.059, "median_distance_angstrom": 2.639}, "Te": {"number": 0.993, "median_distance_angstrom": 2.806}}}, "spectrum": {"note": "Near and below the gap it includes the defect states that so fast a quench leaves. There one cell's transition can dominate, and so coarse a mesh can exaggerate it. Points that those lowest transitions dominate are left out.", "photon_energy_ev": [0.9, 1.4, 1.9, 2.4, 2.9, 3.4, 3.9], "epsilon_2": [2.543, 6.917, 13.585, 18.062, 18.334, 16.322, 13.364]}, "each_cells_hse06_gap_between_levels_at_gamma_ev": [0.445, 0.486, 0.944, 1.07, 1.039, 0.94], "hse06_shift_of_the_spectrum_ev": 0.306, "each_cells_refractive_index": [4.297, 4.096, 4.11, 4.057, 3.998, 3.96], "notes_on_the_results": {"why_null": "Values of youngs_modulus_gpa and reuss_lower_bound_on_youngs_modulus_gpa that aren't known to be sound are left out.", "remarks": ["2 of the 6 melts showed Bragg peaks at first, and ended amorphous only when cooled again, faster.", "Cell 1 gave no response to a field. As VASP had left it, its gap in r²SCAN is under 0.25 eV, which is too narrow for a finite field.", "Cell 2 gave no response to a field. As VASP had left it, its gap in r²SCAN is under 0.25 eV, which is too narrow for a finite field.", "Cell 3 gave no response to a field. As VASP had left it, its ε∞ was very uneven or far too large, as a level in the gap can make it, and is left out.", "HSE06's highest filled and lowest empty levels at Γ may be a defect's.", "HSE06's shift is how much further apart it puts the six levels on each side of the gap, on average, than r²SCAN does.", "Tauc's line is fitted to the cells' mean r²SCAN spectrum of independent electrons, raised by HSE06's shift, where α is 100,000 to 400,000 cm⁻¹.", "The cells that have a spectrum have a mean density of 5.586 g/cm³.", "The index depends on the place and the shape of its cut. With a linear ramp from 0.2 eV below the cut to 0.2 eV above it, in place of the cap, it would be 4.191."]}, "run_times": ["melt and quench on a learned NEP in LAMMPS, and an anneal on PET-MAD-S 1.6, 6 runs (97 to 103 atoms): 653 to 1,347 s each on 4 vCPUs (AMD EPYC).", "r²SCAN+rVV10 relaxation in our DFT code, 6 runs (97 to 103 atoms): 92 to 201 s each on 8 vCPUs (AMD EPYC, Intel Xeon).", "r²SCAN optical spectrum and HSE06 levels in our DFT code, 6 runs (97 to 103 atoms): 123 to 176 s each on 16 vCPUs (AMD EPYC)."]}